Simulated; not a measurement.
{"material": "amorphous Sn₄₄Al₃₀Si₁₄In₁₂ oxide", "nominal_atomic_percent": {"Al": 10.75, "In": 4.3, "O": 64.16, "Si": 5.02, "Sn": 15.77}, "how_its_cells_were_made": "The learned potential PET-MAD-S 1.6 cooled 6 melts of about 100 atoms (starting temperature 3400 to 3700 K) at 75 to 82 K/ps, with its pressure corrected to DFT's, to 45% of their starting temperature, and then to 300 K in a few ps. VASP, in r²SCAN+rVV10 without spin, then relaxed each glass's atoms and volume at 0 K. Springs kept the hot anions from pairing. So fast a quench leaves more disorder than a real glass has, and the composition may really crystallise or unmix.", "cell": "Number 1 of 6. One cell's values scatter about the glass's.", "atoms_in_the_cell": {"Al": 11, "In": 5, "O": 66, "Si": 5, "Sn": 16}, "structure": {"method": "A learned potential's quench, last relaxed in r²SCAN+rVV10 by our DFT code.", "cubic_cell_side_angstrom": 10.805, "positions_angstrom": {"Al": [[10.78, 10.08, 10.39], [1.72, 4.43, 8.33], [0.87, 7.61, 4.0], [1.39, 5.14, 0.66], [6.83, 6.19, 10.44], [10.24, 3.35, 2.12], [1.55, 2.03, 4.38], [10.68, 5.91, 6.22], [5.51, 6.43, 4.2], [4.66, 0.01, 0.33], [4.21, 2.23, 2.5]], "In": [[2.71, 4.74, 3.93], [10.19, 9.18, 6.98], [4.84, 10.01, 7.3], [5.01, 3.38, 10.77], [2.92, 6.93, 6.53]], "O": [[5.42, 3.28, 6.06], [3.14, 4.93, 7.42], [0.16, 2.22, 3.22], [5.03, 3.84, 2.26], [6.46, 10.66, 0.42], [7.16, 10.01, 8.5], [0.54, 0.91, 9.81], [9.58, 10.41, 4.56], [1.97, 2.63, 8.14], [10.78, 2.03, 5.67], [1.26, 3.31, 0.36], [8.54, 0.65, 2.42], [1.59, 9.2, 10.24], [6.92, 2.94, 0.76], [5.35, 7.95, 7.81], [7.3, 4.73, 9.37], [8.7, 8.35, 1.01], [1.29, 6.18, 5.0], [2.25, 7.92, 3.05], [2.86, 5.29, 1.73], [10.15, 7.63, 3.09], [10.21, 8.85, 9.1], [7.68, 2.4, 4.93], [10.8, 4.98, 1.85], [2.09, 0.38, 4.62], [5.13, 5.48, 0.1], [5.28, 1.32, 3.49], [9.34, 0.45, 7.61], [1.73, 5.43, 9.74], [9.75, 2.4, 0.68], [10.32, 3.0, 9.06], [5.11, 6.63, 2.52], [6.77, 1.38, 7.2], [8.7, 3.48, 2.92], [5.99, 7.86, 10.76], [6.22, 10.2, 5.55], [9.01, 10.58, 10.51], [0.77, 8.9, 5.21], [8.25, 8.63, 6.25], [4.24, 1.68, 0.78], [3.64, 9.98, 1.4], [7.79, 5.75, 1.14], [1.11, 10.58, 7.07], [7.74, 7.29, 9.25], [0.19, 9.89, 1.47], [4.41, 10.12, 9.44], [7.57, 8.94, 3.49], [0.62, 7.3, 7.26], [0.25, 4.72, 7.45], [2.82, 7.55, 8.54], [4.17, 1.03, 6.52], [3.2, 9.12, 6.15], [3.44, 7.4, 0.48], [2.66, 2.77, 3.08], [6.62, 5.3, 6.76], [4.01, 5.99, 4.95], [9.04, 6.25, 7.16], [2.33, 3.27, 5.44], [6.25, 7.61, 5.27], [8.5, 3.5, 7.23], [9.75, 5.15, 4.91], [4.84, 3.07, 8.74], [0.83, 7.06, 0.69], [9.98, 5.96, 10.07], [6.8, 5.2, 4.02], [7.69, 1.8, 9.37]], "Si": [[4.17, 6.2, 1.32], [0.19, 2.38, 10.42], [1.9, 10.02, 5.69], [7.83, 0.66, 8.21], [7.16, 8.97, 5.01]], "Sn": [[9.3, 4.81, 8.61], [2.05, 8.86, 1.37], [7.96, 1.27, 0.57], [9.33, 1.53, 4.21], [9.7, 6.63, 1.28], [0.26, 1.59, 7.59], [8.05, 4.44, 5.43], [3.62, 2.98, 6.94], [0.9, 7.4, 9.36], [5.86, 1.42, 5.31], [7.58, 9.11, 10.29], [7.0, 4.24, 2.28], [4.33, 8.13, 9.64], [6.6, 3.42, 7.89], [9.32, 9.54, 2.69], [7.19, 7.16, 7.29]]}}, "density": {"method": "The volume that VASP's r²SCAN+rVV10 gave after the learned potential's quench.", "known_error": "It was 4% from the measured density (root mean square) in 45 oxide glasses and dense films.", "g_per_cm3": 5.22}, "thermal_conductivity": {"method": "Calculated by the harmonic theory of Allen and Feldman, in r²SCAN+rVV10 without spin, by our plane-wave PAW DFT code. That relaxed the cell's atoms again at its volume, to 0.003 eV/Å, and found its force constants by perturbation theory, at 500 eV and Γ. They were interpolated to 4×4×4 wavevectors, with the long-ranged forces of the Born charges. A mode's diffusivity sums its couplings to the others by the heat flux, and we gave that sum's delta function a Gaussian's standard deviation of 1.3 meV, which is four spacings of the lower half of the modes. The modes have Bose–Einstein statistics, and the structure is frozen at every temperature. Anharmonicity, the long free paths of sound waves, any electrons' heat and a film's interfaces are left out.", "known_error": "It usually reads low, and it failed its check on films. For about 55 bulk oxide glasses at room temperature, it gave a median 0.8 of the measured value, and 0.65 to 1.1 for eight in ten. About a quarter of those were measured as diffusivities, which we multiplied by our own heat capacities. For 19 oxide and nitride films the median was 0.8 too, but that range was 0.5 to 1.6, and it predicted the changes between one laboratory's films no better than assuming none. In–Zn and In–Ga–Zn oxides read 0.45 to 0.75, and no oxide of Hf or Zr could be checked. Other temperatures are nearly unchecked, and the cold values can be much lower still, as Si₃N₄'s was at 100 K.", "at_300_k_w_per_m_k": 0.759, "along_x_y_and_z_at_300_k_w_per_m_k": [0.737, 0.797, 0.744], "by_temperature_w_per_m_k": {"100 K": 0.371, "150 K": 0.517, "200 K": 0.625, "250 K": 0.703, "300 K": 0.759, "400 K": 0.831, "500 K": 0.871, "600 K": 0.896}}, "dielectric_response": {"method": "Perturbation theory in r²SCAN+rVV10 by our DFT code, on a shifted 2×2×2 mesh, with the ions' part from the harmonic modes at Γ. One soft mode can dominate that part in a cell.", "known_error": "These weren't themselves checked against measurements. In 356 oxide cells both constants were a median 2% above those of a method in VASP, whose static constant erred by about 25% against measured oxides. That one was 1.6 to 1.8 times too high for five of nine films with much La or Zr, and only 0.4 to 0.6 of the four highest measured constants, those of Nb₂O₅, SrTa₂O₆, LaLuO₃ and a bismuth borate.", "electronic_dielectric_constant": 3.55, "static_dielectric_constant": 11.9, "mean_born_charges_e": {"Al": 2.84, "In": 3.36, "O": -1.94, "Si": 3.32, "Sn": 3.97}}, "run_times": ["r²SCAN+rVV10 relaxation, perturbation theory with a field and Allen–Feldman sums in our DFT code (103 atoms): 436 s on 16 vCPUs (AMD EPYC)."]}